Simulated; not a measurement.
{"formula": "La4RhSn", "space_group": "P2_1/m", "property": "magnetic ground state among collinear orders", "method": {"name": "r²SCAN", "program": "dft", "known_error": "On metals with no moment on V to Ni or in an f shell in our tests, it told rightly whether a magnet has a net moment or is an antiferromagnet in 4 of 7, gave moments to 7 of 18 that have no magnetic order, and made weak magnets' moments several times too large. Its competing phases and elements may have used any of our builds. Put on one zero, their energies agreed within 0.13 meV per atom in nine of ten, but about one magnetic run in fifty ended in another state."}, "notes": ["The moments are spins alone, and a site's is that within a sphere whose radius is about 0.4 of its atom's shortest bond.", "A label such as La1 counts that element's sites, in the structure's order.", "The values leave out spin–orbit coupling."], "caution": "Some of these results are doubtful; see the notes after them.", "values": {"magnetic_order": "antiferromagnetic", "kind_of_order_is_decided_in_this_method": true, "net_moment_μB_per_formula_unit": 0.0, "site_moments_μB": {"La1": [0.09, -0.09], "La2": [0.1, -0.1], "La3": [0.05, -0.05]}, "list_of_orders": [{"order": "the ground state's order", "energy_meV_per_magnetic_atom": -5.8}, {"order": "parallel spins", "energy_meV_per_magnetic_atom": 0}, {"order": "no moments", "energy_meV_per_magnetic_atom": 13.2}]}, "structure": {"cell": {"a": 6.432, "b": 7.209, "c": 8.431, "beta": 95.82}, "sites": [["La", "2e", 0.0977, 0.25, 0.0632], ["La", "2e", 0.8408, 0.25, 0.6231], ["La", "4f", 0.3961, 0.5044, 0.7778], ["Rh", "2e", 0.6695, 0.25, 0.9383], ["Sn", "2e", 0.2843, 0.25, 0.4425]], "relaxed_in": "r²SCAN", "starting_structure": "a calculated one from the Alexandria database"}, "ground_state": {"method": "r²SCAN", "program": "dft", "energy_above_hull_meV_per_atom": 66}, "notes_on_the_results": {"notes": ["By their coarse meshes of k-points, the list's energies can be several meV off.", "Spins are parallel out to 3.74 Å, and opposed in all of the La1–La3 pairs at 3.83 Å and in all of the La3–La3 pairs at 3.85 Å. DFT often gives a metal weak moments that the real one lacks, so this one's may not be real.", "This is the lowest state found from 11 collinear starts. The list's distances and energies, per La, are from rougher runs with fewer k-points, on the structure relaxed from parallel spins. With the two compared states relaxed and with the full k-points, this state lies 9.1 meV per La below parallel spins. Most of the moment lies outside the spheres of the atoms that count as magnetic, so these energies aren't couplings between those atoms' spins."]}}